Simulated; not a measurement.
{"formula": "NiSiAsO", "space_group": "P4/nmm", "property": "magnetic ground state among collinear orders", "method": {"name": "r²SCAN", "program": "dft", "known_error": "On metals of V to Ni other than oxides and halides in our tests, it told rightly whether a magnet has a net moment or is an antiferromagnet in 82 of 96, made strong magnets' net moments 14% too large on average, and gave moments to 13 of 22 that have no magnetic order. Its competing phases and elements may have used any of our builds. Put on one zero, their energies agreed within 0.13 meV per atom in nine of ten, but about one magnetic run in fifty ended in another state."}, "values": {"magnetic_order": "none", "kind_of_order_is_decided_in_this_method": true, "net_moment_μB_per_formula_unit": 0.0}, "structure": {"origin_choice": 2, "cell": {"a": 3.392, "c": 9.514}, "sites": [["Ni", "2a", 0.75, 0.25, 0], ["Si", "2c", 0.25, 0.25, 0.3964], ["As", "2c", 0.25, 0.25, 0.8298], ["O", "2b", 0.75, 0.25, 0.5]], "relaxed_in": "r²SCAN", "starting_structure": "a calculated one from the Open Quantum Materials Database"}, "ground_state": {"method": "r²SCAN", "program": "dft", "energy_above_hull_meV_per_atom": 782}, "notes_on_the_results": {"notes": ["No lower state came from starting with parallel or opposed spins."]}}